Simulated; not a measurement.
{"formula": "PtAg4", "space_group": "R-3m", "property": "optical response and colour of a metal", "method": {"name": "r²SCAN", "program": "dft", "known_error": "In our tests on 21 metals, its reflectance near 633 nm missed the measured one by 4 percentage points in the median, but by 19 to 28 in copper, TiN and AuAl₂, and in an earlier test by 38 in VN."}, "notes": ["The spectrum is that of independent particles, without local fields or spin–orbit coupling. The free electrons' damping isn't calculated, but taken as 0.1 eV. The transitions between bands are smeared by 0.1 eV, and their lifetimes, which would smooth peaks and dips, are left out.", "A reflectance is a flat surface's at normal incidence, and the colour is that of its mirror reflection in daylight. They and ε are means over polarisations. The film is free-standing and has that mean ε, and the sunlight is AM1.5G. The sphere is far smaller than the wavelength, and a value for a range is a mean over photon energy.", "r²SCAN puts the filled d bands of Ag too high, so any transitions from them begin too low, in a true metal by some tenths of an eV.", "The lowest plasmon is taken as the first energy at which ε₁ rises through zero with an ε₂ under 2, or under 5 if that zero is sharp."], "structure": {"cell": {"a": 2.847, "c": 35.611}, "sites": [["Pt", "3a", 0, 0, 0], ["Ag", "6c", 0, 0, 0.2006], ["Ag", "6c", 0, 0, 0.399]], "relaxed_in": "r²SCAN", "starting_structure": "a calculated one from the Alexandria database"}, "values": {"unscreened_plasma_energy_of_free_electrons_eV": 7.54, "least_unscreened_plasma_energy_over_polarisations_eV": 6.24, "polarisation_of_plasmon_and_onset": "across c", "lowest_plasmon_eV": null, "interband_onset_eV": null, "reflectance_percent": {"450 nm": 58, "550 nm": 68, "633 nm": 79, "650 nm": 80}, "permittivity_at_633_nm": {"ε1": -13, "ε2": 6.8}, "interband_ε2": {"0.5 eV": 72, "0.75 eV": 42, "1 eV": 24, "1.25 eV": 12, "1.5 eV": 7.5, "2 eV": 6.2, "3 eV": 5.3, "5 eV": 4.7}, "plasmonic_quality_−ε1/ε2_at_633_nm": 1.9, "colour_CIELAB": {"L*": 87, "a*": 3, "b*": 9, "C*": 10}, "sunlight_absorbed_by_an_opaque_piece_percent": 21, "daylight_through_a_10_nm_film_percent": 43, "width_of_hyperbolic_range_eV": 0.0, "absorption_of_a_small_sphere_in_water_um2_per_um3": {"400 to 700 nm": 32, "700 to 1350 nm": 1.9}, "mean_interband_ε2_from_800_to_2500_nm": 28}, "ground_state": {"method": "r²SCAN", "program": "dft", "energy_above_hull_meV_per_atom": 7, "magnetic_order": "none"}, "notes_on_the_results": {"notes": ["The free electrons' plasma energy is 7.54 eV (8.1 across c and 6.2 along c). The plasmon is given for light polarised across c, where the crystal conducts best. That polarisation's ε₁ first rises through zero at 7.60 eV, but with an ε₂ of 2.5 that is too damped to count as a plasmon. With such a loss a zero counts only if its width is under a fifth of its energy, and this one's width is 6.96 eV. That polarisation has no plasmon up to 24 eV.", "For light polarised across c, the ε₂ of the transitions between bands is already over 1 at 0.3 eV, the lowest energy that is looked at, so no onset is given.", "The absorption of a small sphere of it in water has no strong, clear peak between 0.5 and 5 eV, but rises to 84 μm² per μm³ by 5 eV. The sphere's plasmon needs ε₁ near −3.5 and a small ε₂.", "From 7.20 eV to 7.60 eV, ε₁ is negative for one polarisation and positive for another. But to count as hyperbolic it has to be larger in size than ε₂ in both, and no such range is 0.05 eV wide. Within that stretch it comes nearest at 7.31 eV, where ε is −0.19 + 2.7i across c and 0.17 + 2.2i along c."]}, "run_times": {"this_property": ["r²SCAN single point with independent-particle optics (5 atoms, 675 k-points, 81 bands, k·p interpolation between the k-points): 43 s on 4 vCPUs (AMD EPYC)."]}}